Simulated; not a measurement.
{"compound": "Gd(C13H32N3Si2)2(C6H16NSi)", "formula": "C32H80GdN7Si5", "g_per_mol": 860.7, "ligands_with_charges_guessed_from_their_bond_lengths": {"C13H32N3Si2": "CC(C)N=C([N-]C(C)C)N([Si](C)(C)C)[Si](C)(C)C, bound by 2 N in the start", "C6H16NSi": "CC(C)[N-][Si](C)(C)C, bound by 1 N in the start"}, "crystal": "This packing is hypothetical. The start is the measured structure of Ce(C13H32N3Si2)2(C6H16NSi) (at 100 K, Qiao et al., 2019, doi:10.1039/C9CC00282K; COD 7123088), with its Ce replaced by Gd. A real crystal of the compound, if there is one, may pack or join in another way, which would probably make it less volatile. As it's used here, it's in P2_1/c and is made of molecules, with 4 C32H80GdN7Si5 in a primitive cell.", "method": "Plane-wave PAW DFT in VASP 6.6.1, at 520 eV, without spin–orbit coupling. rev-vdW-DF2 relaxed the crystal, with its cell and in its starting symmetry unless a mode at Γ proved clearly unstable, and the free molecule. r²SCAN-D4, r²SCAN+rVV10 and, in all but the dearest crystals, PBE0-D4 are single points on those structures. The compound is taken to stay this crystal and to evaporate whole: melting, other crystal forms, the loss of a ligand and decomposition weren't calculated, so a value doesn't show that it can be sublimed. Each molecule is in a cube that keeps it over 9 Å from its images, with a dipole correction. The crystal's k-mesh is 1×1×1 for its energies, in a primitive cell of 15.5×16.2×18.6 Å, and repeats over at least 10.5 Å for its relaxation. PBE0's exact exchange is cut off at 7 Å in both phases. No larger or smaller molecule was tried in the vapour. Its vibrations weren't calculated, so it has no vapour pressure, and the crystal's stability is untested.", "known_errors": ["In a check against measurements, rev-vdW-DF2 met our marks for enthalpies and temperatures, but missed our mark for changes between like compounds. They're mostly halides, carbonyls, cyclopentadienyls and β-diketonates, with no amide or alkoxide. Some vibrations, single points and gases' shapes were redone after its first scores.", "On 69 measured crystals the enthalpy's mean error was 13% in rev-vdW-DF2, 13% in r²SCAN-D4, 19% in r²SCAN+rVV10 and 11% in PBE0-D4, with biases of +8%, +3%, +17% and +3%. Part of that is the measurements', as two of one compound differ by 13% on average, in the 39 that have several. In rev-vdW-DF2 the change between 92 like pairs was off by 14 kJ/mol (81% of its mean size), with the right sign in 40 of the 53 changes of 10 kJ/mol or more.", "On 29, the kelvins at which a measured pressure is reached were off by 8%, 12%, 8% and 12%, in that order of methods, and the pressures by a mean 1.0, 1.6, 1.0 and 1.7 powers of ten. For the 16 metal-organics, hypothetical packings included, log10 of the calculated pressure over the measured one averaged +1.2, +1.9, +0.1 and +2.4, and 9 M(acac)3's entropies of sublimation were 12 to 20% too high, which r²SCAN+rVV10's high enthalpies offset.", "Hypothetical packings were off by 24% in 25 enthalpies and 15% in 6 temperatures, in rev-vdW-DF2. The worst temperature, ZrBr4's, was off by -44%.", "A second DFT program, our DFT code, repeated 44 early crystals' static energies on the same structures. It differed by a mean 1.5% in r²SCAN+rVV10, but was always lower in rev-vdW-DF2: by 4 to 7% for compounds with carbon, and by up to 18% for halides.", "In small crystals, 680 eV (six tested) or finer grids (five) moved the static energies by 0.6% at most. Another 3 Å on the least vacuum and the mesh's least repeat (eleven) moved them by up to 0.3%, or 2% in SbI3. A larger cell for the vibrations moved six crystals' entropies by up to 1.6%, and their lowest optical modes by up to 7%, but in 39 whose first cell had forces of over 0.04 eV/Å it moved the entropy by up to 6%, and in 17 of those a low mode by 10 to 58%. ", "For a random 30 early molecules of over 35 atoms, a longer search of the gas's shapes, from another seed, gained at most 0.6 kJ/mol (0.3% of the static energy). "], "spin": {"net_unpaired_electrons": "0", "about": "No other spin of the crystal's own molecule was calculated. The 4f shell of Gd is held in the core, and isn't counted."}, "sublimation": [{"change": "Gd(C13H32N3Si2)2(C6H16NSi), crystal → Gd(C13H32N3Si2)2(C6H16NSi), gas", "static_energy_kJ_per_mol": {"rev-vdW-DF2": 181.6, "r²SCAN-D4": 153.7, "r²SCAN+rVV10": 182.3, "PBE0-D4": 148.4, "range": "33.9 kJ/mol, 20% of their mean size"}, "enthalpy_at_298_K_kJ_per_mol_guessed_as_2RT_less": {"rev-vdW-DF2": 176.6, "r²SCAN-D4": 148.8, "r²SCAN+rVV10": 177.3, "PBE0-D4": 143.5, "range": "33.8 kJ/mol, 21% of their mean size"}}], "parts_of_the_first_static_energy_kJ_per_mol": {"parting_the_rigid_molecules_in_rev-vdW-DF2": 192.9, "their_relaxing_in_the_gas_in_rev-vdW-DF2": -11.3, "the_D4_term_of_r²SCAN-D4": 124.5, "the_D4_term_of_PBE0-D4": 189.8}, "in_rev-vdW-DF2": {"mean_bonds_Å": {"relaxed_crystal": {"Gd–N": 2.372}, "gas": {"Gd–N": 2.365}}, "crystal": {"density_g_per_cm3": 1.248, "short_contacts_between_molecules_Å": {"H···H": 1.98, "C···H": 2.81, "C···C": 3.61}, "space_group": "P2_1/c", "hall_symbol": "-P 2ybc", "cell_Å_and_degrees": [16.167, 15.458, 18.556, 90.0, 98.856, 90.0], "fractional_sites": "Gd 0.7304 0.0692 0.7890; Si 0.9171 0.3405 0.9024; Si 0.7788 0.4045 0.7779; Si 0.7538 0.7412 0.8949; Si 0.7479 0.8686 0.0234; Si 0.6483 0.0082 0.6204; N 0.8322 0.3211 0.8316; N 0.7478 0.8473 0.9293; N 0.8368 0.1782 0.7769; N 0.7395 0.2016 0.8508; N 0.6688 0.9612 0.8584; N 0.8070 0.9495 0.8518; N 0.6359 0.0806 0.6879; C 0.9833 0.1630 0.7563; C 0.8672 0.1799 0.6515; C 0.6051 0.2635 0.8713; C 0.7028 0.1986 0.9740; C 0.5354 0.8999 0.7972; C 0.5404 0.9931 0.9086; C 0.9416 0.0074 0.9082; C 0.9351 0.8835 0.8207; C 0.8979 0.2050 0.7311; C 0.6976 0.2491 0.9025; C 0.5881 0.9262 0.8700; C 0.8931 0.9259 0.8803; C 0.0154 0.3750 0.8674; C 0.8913 0.4298 0.9643; C 0.9375 0.2383 0.9566; C 0.8561 0.4864 0.7533; C 0.7203 0.3558 0.6923; C 0.7038 0.4662 0.8265; C 0.7257 0.7411 0.7928; C 0.8607 0.6899 0.9155; C 0.6799 0.6724 0.9390; C 0.6448 0.8486 0.0564; C 0.7802 0.9842 0.0408; C 0.8278 0.7977 0.0793; C 0.5606 0.1979 0.6105; C 0.4907 0.1216 0.7045; C 0.6779 0.0561 0.5341; C 0.7409 0.9397 0.6626; C 0.5568 0.9333 0.5913; C 0.8032 0.2337 0.8198; C 0.7412 0.9190 0.8797; C 0.5748 0.1512 0.6843; H 0.0082 0.1798 0.8131; H 0.0293 0.1836 0.7215; H 0.9780 0.0919 0.7527; H 0.8635 0.1088 0.6459; H 0.9107 0.2035 0.6155; H 0.8045 0.2063 0.6321; H 0.5975 0.2994 0.8195; H 0.5729 0.2996 0.9101; H 0.5729 0.2007 0.8608; H 0.6703 0.1360 0.9639; H 0.6722 0.2345 0.0138; H 0.7680 0.1855 0.9986; H 0.5291 0.9547 0.7589; H 0.5648 0.8462 0.7714; H 0.4723 0.8788 0.8053; H 0.5768 0.0132 0.9610; H 0.5272 0.0516 0.8746; H 0.4800 0.9667 0.9192; H 0.9383 0.0550 0.8636; H 0.0080 0.9928 0.9277; H 0.9145 0.0375 0.9530; H 0.9011 0.8254 0.7982; H 0.0002 0.8648 0.8420; H 0.9364 0.9292 0.7753; H 0.9059 0.2762 0.7342; H 0.7280 0.3128 0.9140; H 0.5981 0.8680 0.9050; H 0.8941 0.8799 0.9262; H 0.0380 0.3267 0.8315; H 0.0655 0.3854 0.9143; H 0.0067 0.4366 0.8374; H 0.8836 0.4931 0.9366; H 0.9436 0.4364 0.0099; H 0.8342 0.4163 0.9877; H 0.8833 0.2196 0.9824; H 0.9912 0.2480 0.0002; H 0.9521 0.1838 0.9226; H 0.9019 0.4579 0.7220; H 0.8910 0.5191 0.8014; H 0.8216 0.5372 0.7192; H 0.7625 0.3379 0.6534; H 0.6745 0.4029 0.6650; H 0.6855 0.2974 0.7039; H 0.6508 0.4272 0.8388; H 0.6776 0.5209 0.7920; H 0.7361 0.4929 0.8783; H 0.6642 0.7699 0.7730; H 0.7243 0.6734 0.7737; H 0.7727 0.7759 0.7667; H 0.9097 0.7294 0.8964; H 0.8586 0.6273 0.8865; H 0.8795 0.6768 0.9740; H 0.7022 0.6640 0.9977; H 0.6742 0.6075 0.9142; H 0.6168 0.7008 0.9327; H 0.5942 0.8913 0.0308; H 0.6534 0.8608 0.1158; H 0.6234 0.7812 0.0477; H 0.8485 0.9913 0.0443; H 0.7629 0.0067 0.0928; H 0.7500 0.0274 0.9975; H 0.8135 0.7282 0.0743; H 0.8305 0.8148 0.1375; H 0.8908 0.8080 0.0650; H 0.6207 0.2193 0.5958; H 0.5203 0.2552 0.6120; H 0.5303 0.1545 0.5671; H 0.4619 0.0718 0.6661; H 0.4467 0.1763 0.7033; H 0.4992 0.0936 0.7597; H 0.6236 0.0828 0.4978; H 0.7058 0.0058 0.5032; H 0.7242 0.1084 0.5468; H 0.8008 0.9757 0.6721; H 0.7508 0.8869 0.6248; H 0.7321 0.9079 0.7142; H 0.5427 0.8939 0.6373; H 0.5694 0.8892 0.5475; H 0.5000 0.9706 0.5702; H 0.5999 0.2006 0.7257"}, "gas": {"Gd(C13H32N3Si2)2(C6H16NSi)": {"search": "The learned potential OrbMol-v2 relaxed 56 shaken starts, with any groups turned, and no other isomer tried. DFT relaxed the shape that it has in the crystal's start, and the potential's lowest. The second ended lower, by 2.6 kJ/mol.", "ligand_atoms_at_bonding_distance": "Gd has 5 N", "dipole_D": 2.72, "structure_Å": "Gd 0.072 -0.545 -0.409; Si -2.565 -0.062 4.272; Si -1.710 -3.026 3.906; Si 1.808 3.499 -3.543; Si 1.866 4.439 -0.581; Si -0.041 -2.561 -3.242; N -1.792 -1.353 3.336; N 1.552 3.211 -1.816; N -1.900 -0.883 0.948; N 0.131 -0.790 1.953; N 1.877 0.934 -1.013; N -0.252 1.665 -1.281; N 0.411 -2.399 -1.592; C -4.217 -0.117 0.574; C -3.432 -2.337 -0.285; C 2.101 -1.895 2.907; C 1.734 0.568 3.225; C 3.670 0.138 -2.498; C 4.077 0.446 -0.043; C -1.908 3.030 -0.094; C -2.364 2.210 -2.421; C -3.290 -1.309 0.845; C 1.048 -0.794 3.085; C 3.313 0.974 -1.260; C -1.278 2.687 -1.450; C -4.444 -0.182 4.289; C -1.985 -0.150 6.061; C -2.056 1.593 3.552; C -3.374 -3.528 4.628; C -1.321 -4.128 2.442; C -0.417 -3.317 5.245; C 0.953 2.157 -4.536; C 1.085 5.166 -4.032; C 3.633 3.526 -4.012; C 3.522 5.275 -0.902; C 1.917 3.605 1.097; C 0.557 5.793 -0.542; C 0.340 -4.747 -0.700; C 2.544 -3.580 -1.011; C -1.189 -4.010 -3.649; C -1.023 -0.988 -3.614; C 1.403 -2.658 -4.461; C -1.190 -1.008 2.079; C 1.060 1.934 -1.376; C 1.047 -3.383 -0.721; H -4.116 0.659 1.346; H -5.270 -0.439 0.540; H -3.972 0.342 -0.398; H -3.164 -1.880 -1.254; H -4.469 -2.703 -0.360; H -2.765 -3.197 -0.131; H 1.633 -2.886 2.803; H 2.791 -1.926 3.766; H 2.700 -1.709 2.000; H 1.001 1.369 3.396; H 2.284 0.810 2.303; H 2.449 0.566 4.064; H 3.351 -0.906 -2.352; H 3.163 0.516 -3.397; H 4.757 0.148 -2.684; H 3.890 1.062 0.849; H 3.769 -0.588 0.187; H 5.161 0.440 -0.235; H -2.380 2.130 0.331; H -2.683 3.808 -0.197; H -1.152 3.384 0.623; H -1.954 2.002 -3.419; H -3.155 2.970 -2.521; H -2.829 1.280 -2.053; H -3.604 -1.784 1.794; H 0.483 -0.994 4.013; H 3.629 2.020 -1.441; H -0.818 3.601 -1.869; H -4.878 -0.188 3.279; H -4.854 0.693 4.823; H -4.797 -1.082 4.813; H -2.307 -1.071 6.572; H -2.412 0.699 6.621; H -0.888 -0.083 6.136; H -1.012 1.837 3.800; H -2.694 2.389 3.970; H -2.156 1.619 2.458; H -4.196 -3.369 3.914; H -3.618 -2.993 5.559; H -3.342 -4.603 4.872; H -2.168 -4.189 1.742; H -1.098 -5.150 2.791; H -0.445 -3.769 1.880; H 0.612 -3.204 4.874; H -0.521 -4.350 5.619; H -0.544 -2.642 6.104; H 1.212 1.143 -4.197; H 1.258 2.244 -5.592; H -0.142 2.254 -4.494; H 0.015 5.237 -3.783; H 1.187 5.296 -5.123; H 1.604 6.013 -3.556; H 4.182 4.333 -3.506; H 3.720 3.698 -5.099; H 4.141 2.577 -3.786; H 4.345 4.545 -0.958; H 3.740 5.967 -0.072; H 3.528 5.869 -1.829; H 1.050 2.949 1.267; H 1.917 4.374 1.889; H 2.825 2.996 1.219; H 0.480 6.331 -1.498; H 0.830 6.531 0.232; H -0.442 5.406 -0.290; H -0.742 -4.628 -0.545; H 0.740 -5.389 0.102; H 0.494 -5.269 -1.658; H 2.686 -4.001 -2.020; H 3.005 -4.269 -0.283; H 3.083 -2.622 -0.968; H -0.668 -4.980 -3.644; H -1.616 -3.872 -4.658; H -2.026 -4.072 -2.935; H -2.028 -1.024 -3.158; H -1.169 -0.870 -4.701; H -0.531 -0.063 -3.266; H 1.037 -2.654 -5.501; H 1.991 -3.580 -4.322; H 2.090 -1.805 -4.339; H 0.991 -2.991 0.331"}}}, "run_times": ["r²SCAN single point on a molecule, to choose its spin, in VASP (125 atoms): 182 s on 32 vCPUs (AMD EPYC).", "rev-vdW-DF2 relaxation of a crystal and its cell in VASP (500 atoms): 7,454 s on 32 vCPUs (AMD EPYC).", "single points on a crystal, up to r²SCAN+rVV10, in VASP (500 atoms): 2,624 s on 32 vCPUs (AMD EPYC).", "single points on a crystal, up to PBE0, in VASP (500 atoms): 4,632 s on 32 vCPUs (AMD EPYC).", "rev-vdW-DF2 single point on a molecule in its crystal's shape, in VASP (125 atoms): 424 s on 32 vCPUs (Intel Xeon).", "a search of a molecule's shapes, with the learned potential OrbMol-v2 (125 atoms): 1,751 s on 8 vCPUs (AMD EPYC).", "rev-vdW-DF2 relaxation of a molecule in VASP, 2 runs (125 atoms): 2,413 to 2,835 s each on 32 vCPUs (AMD EPYC).", "single points on a molecule, up to r²SCAN+rVV10, in VASP (125 atoms): 1,200 s on 32 vCPUs (Intel Xeon).", "single points on a molecule, up to PBE0, in VASP (125 atoms): 2,112 s on 32 vCPUs (Intel Xeon)."]}